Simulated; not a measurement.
{"formula": "GaSn4", "space_group": "C2/m", "property": "electric field gradients and quadrupole couplings", "method": {"name": "r²SCAN", "program": "dft", "known_error": "In our tests on 74 crystals, 83 quadrupole couplings of various elements lay typically 10% from the measured ones, and within 25% four times in five, though small ones can be far off."}, "notes": ["The gradients are for atoms at rest. Vzz is the tensor's principal value of largest size. A coupling is the size of eQVzz/h, for the isotope's tabulated quadrupole moment Q (Stone, IAEA, INDC(NDS)-0833, 2021). A site's number counts its element's sites in the structure's order.", "Spin–orbit coupling is left out, which can move the gradients at and beside Sn. In our tests it moved some heavy elements' by next to nothing, and Bi's in Bi₂Se₃ by over half.", "The remaining notes are on the crystal's structure and ground state.", "r²SCAN puts grey tin, the reference for Sn, about 0.1 eV per atom too far below white tin, the metal (against the real difference in Mehl et al., arXiv:2010.07168). So a metal's formation energy can be about 0.1 eV too high for each Sn atom, as our fit to measured intermetallics also finds, with a wide scatter. That changes its energy above the hull only where elemental Sn is a competing phase."], "caution": "Some of these results are doubtful; see the notes after them.", "structure": {"cell": {"a": 9.032, "b": 8.463, "c": 8.233, "beta": 124.34}, "sites": [["Ga", "4g", 0, 0.1611, 0], ["Sn", "4i", 0.206, 0, 0.4293], ["Sn", "4i", 0.2965, 0, 0.8645], ["Sn", "8j", 0.0734, 0.3067, 0.7219]], "relaxed_in": "r²SCAN", "starting_structure": "a calculated one from the Alexandria database"}, "values": {"sites": {"Ga": {"Vzz_1e21_V_per_m2": 2.66, "asymmetry": 0.62, "Vzz_axis": "at 90° to its shortest bond (to Ga)", "isotope": "69Ga", "quadrupole_coupling_size_MHz": 11.0, "highest_NQR_line_MHz": 5.83}, "Sn1": {"Vzz_1e21_V_per_m2": -2.3, "asymmetry": 0.37}, "Sn2": {"Vzz_1e21_V_per_m2": 4.21, "asymmetry": 0.73}, "Sn3": {"Vzz_1e21_V_per_m2": 3.15, "asymmetry": 0.7}}}, "ground_state": {"method": "r²SCAN", "program": "dft", "energy_above_hull_meV_per_atom": 227, "magnetic_order": "none"}, "notes_on_the_results": {"notes": ["By Löwdin's projections, Ga's p orbital along the axis of Vzz holds 0.57 electrons, and the two across it 0.62 each on average. These counts move charge from anions to cations, so they compare only between sites with like neighbours, and to about 0.03 electron. In our tests an imbalance of under 0.2 electron followed the gradient poorly.", "At Sn1, Sn2 and Sn3, a coarser mesh of k-points may change the gradient by up to a quarter, or by 0.04 × 10²¹ V/m² where it is small.", "The remaining notes are on the crystal's structure and ground state.", "Started from a learned potential's guess instead, DFT relaxes the crystal into another form, with space group C2/m and 26.23 Å³ per atom, which is 17 meV per atom lower, and which the energy above the hull doesn't count."]}, "run_times": {"this_property": ["r²SCAN single point with electric field gradients, 2 runs (10 atoms): 20 s (768 k-points) and 38 s (1,690 k-points) on 16 vCPUs (AMD EPYC).", "r²SCAN single point (10 atoms, 360 k-points): 21 s on 16 vCPUs (AMD EPYC).", "Together these used 21 vCPU-minutes."]}}